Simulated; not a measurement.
{"formula": "CaAg2O4", "space_group": "I4_1/a", "property": "point defect", "of": {"defect": "interstitial H"}, "method": {"name": "r²SCAN supercell at one k-point, searched from several starting structures in PBEsol, corrected for its size, and set against HSE06's band edges", "program": "VASP 6.6.1, with our DFT code for the band edges and the permittivity, and pydefect 0.10.1 for the correction"}, "notes": ["Charges from +1 to −1 were calculated, in a supercell of 70 atoms whose images lie 10.1 Å apart. There, at one mean-value k-point, away from Γ, VASP relaxed eleven defect structures with PBEsol, and then, with r²SCAN, the best at each charge that the defect held. A relaxation stops, often at its first step in the second functional, once it is predicted to gain under 4 meV more in the first or 8 meV in the second, and that gain is counted. One that runs out of steps may have up to 50 meV left. The size correction (after Kumagai and Oba) uses a static permittivity of 10.5 to 13.5 by axis.", "Only its likeliest places were calculated, so a lower one may have been missed. Only the nearest neighbours are listed, so longer bonds may be left out. HSE06 often makes so wide a gap too narrow, by a few tenths of an eV or, in the widest, by over 2 eV, so levels may lie further from one edge or both than is given, and one just inside the true gap may be missed. The edges' error also passes into the formation energies of charged states, and of those with a shallow or localised carrier.", "The remaining notes are on the crystal's structure and ground state.", "In our tests on oxides and fluorides of Cu or Ag that is beyond divalent, the gap in r²SCAN was typically 45 to 65% narrower than HSE06's, which may itself be too wide."], "caution": "Some of these results are doubtful; see the notes after them.", "values": {"host_band_gap_eV": 2.48, "stable_charges": [1, 0], "further_charges_may_be_stable": true, "transition_levels": [{"charges": "+1/0", "above_valence_band_eV": null, "below_conduction_band_eV": null}], "formation_energy_with_fermi_level_at_valence_band_top_eV": {"+1": -0.78, "0": null}, "formation_energy_with_fermi_level_in_mid_gap_eV": 0.46, "growth_for_these_energies": {"chemical_potentials_from_elements_at_0_K_eV": {"H": -1.59}, "in_equilibrium_with": ["solid CaAgO₂ (structure by analogy)", "solid Ag₃O from the Materials Project", "solid Ca(OH)₂ from the Materials Project"]}, "unpaired_electrons": {"+1": 0, "0": 1}}, "structure": {"origin_choice": 2, "cell": {"a": 5.939, "c": 10.056}, "sites": [["Ag", "8c", 0, 0, 0], ["Ca", "4b", 0, 0.25, 0.625], ["O", "16f", 0.1488, 0.0456, 0.8233]], "relaxed_in": "r²SCAN", "starting_structure": "a calculated one from the Materials Project"}, "ground_state": {"method": "r²SCAN", "program": "our DFT code", "energy_above_hull_meV_per_atom": 0, "magnetic_order": "none"}, "notes_on_the_results": {"notes": ["Aligned by the mean electrostatic potential, HSE06's valence-band top lies 0.92 eV below r²SCAN's, and its conduction-band bottom 0.26 eV above r²SCAN's, whose gap is 1.30 eV with the supercell's settings. Unless it is said below, a deep level stays put while those edges move, so its depth changes by that edge's shift.", "It isn't known whether the defect can turn negative.", "At a charge of +1, it has 1 O at 1.00 Å. At a charge of 0 the defect has the localised electron. 35% of its orbital is on one Ag, with 42% in all on three O nearby. The Ag's 4 bonds to O, of 1.98 to 2.11 Å, lengthen by between 0.07 and 0.14 Å.", "By these energies the crystal can't form from O₂ at 1000 K and 1 bar (−1.10 eV for O), so the growth that needs the least of that gas is taken, whether or not it is the best. From H₂ gas at 1000 K and 1 bar, whatever else that would form, H⁺ costs −1.66 eV with the Fermi level at the valence-band top.", "The following capture's numbers are only for information, and aren't settled, since the energy of one of its two charges isn't. At a charge of 0 the defect can capture a hole from the valence-band top, which frees 1.78 eV. The atoms then move, by 1.5 amu^½ Å in mass-weighted distance, and give 0.38 eV to phonons, so the emission peaks at 1.40 eV. Of that relaxation, 0.09 eV is the correction for the cell's size, mostly for the ions' polarisation beyond it. The motion and its forces are only those within the cell. By the forces that set off that motion, the phonons' mean energy is 58 meV, and so the Huang–Rhys factor is 6.5. That makes the band 0.35 eV wide at half its height in the cold, and 0.39 eV at 300 K. The two states' parabolas cross 1.3 eV up, which is the classical barrier to capture without light. Any error in HSE06's gap passes into these energies.", "At a charge of 0 the electron is loosely trapped. In our tests such ones came out up to 1.1 eV deeper than in HSE06, so that charge's energy and levels aren't settled.", "These numbers aren't settled, and are only for information. With the Fermi level at the valence-band top, the formation energy came out at 1.00 eV at a charge of 0. A localised carrier's energy is from an orbital of the distorted cell without it, and moves with its band edge from r²SCAN to HSE06. Counted from the valence-band top, the runs put the level (+1/0) at 1.78 eV.", "Steam and hydrogen's other gaseous compounds are counted only as solids at 0 K, so in a crystal that hydrogen reduces easily the true formation energy is higher. With the Fermi level less than 0.78 eV above the valence-band top its energy is below zero, so it would form until it had pushed the Fermi level back.", "The remaining notes are on the crystal's structure and ground state.", "Learned potentials relaxed some other structures of this formula and put them higher, and DFT didn't calculate them, so one may still be lower."], "on_the_method": {"known_error": "This sort of defect wasn't checked systematically, but donors' levels deeper than 0.1 eV were 0.4 eV from measured ones on average, and anion vacancies' 0.6 eV; formation energies were 0.5 eV off for Schottky and Frenkel pairs, nearly all in halides, and a like calculation of neutral oxygen vacancies was 0.8 eV off."}}, "run_times": {"this_property": ["Our DFT code, r²SCAN single point (14 atoms, 4×4×4 k-mesh): 6 s on 4 vCPUs (Intel Xeon Platinum 8488C).", "Our DFT code, HSE06 single point with band energies (14 atoms, 5×5×5 k-mesh, bands at 2 k-points): 89 s on 16 vCPUs (Intel Xeon).", "Our DFT code, r²SCAN single point with band energies (14 atoms, 5×5×5 k-mesh, bands at 4 k-points): 15 s on 4 vCPUs (Intel Xeon).", "Our DFT code, r²SCAN DFPT Γ-point phonons, permittivity and Born charges with their ground state (14 atoms, 128 k-points, further k-points of its own for the field's response): 41 s on 16 vCPUs (AMD EPYC).", "pydefect, finite-size charge corrections, 19 runs: 2 to 4 s each on 4 vCPUs (AMD EPYC), summing to 49 s.", "Its runs, timed or not, include those on the perfect crystal, and any on an element, but not those behind its hull of competing phases."]}}